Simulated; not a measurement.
{"material": "amorphous SiO₂/largely crystalline HfO₂ with an oxide layer of 75% Lu and 25% Zr", "family": "dipole layers between amorphous silica and largely crystalline hafnia", "design": {"dopant": "Lu", "codopant": "Zr", "share": 25}, "added_cations_1e14_per_cm2": {"Lu": 5.44, "Zr": 1.81}, "method": "Learned potentials made this structure. NEP89 quenched the two films, and PET-MAD relaxed them, and then, with every mass set to 25 u, melted the middle of the stack at 5000 K, held it at 3200 K for 4.5 ps, cooled it to 1400 K in 9 ps and then to 100 K, and relaxed it. r²SCAN at 500 eV (PAW, Γ point, dipole correction) then relaxed it for up to 12 steps, towards 0.12 eV/Å. Atoms tagged 0 stayed where the potentials put them, and those tagged 2 moved as one body. The undoped stacks' and crystalline oxides' values were calculated beforehand in the DFT code, with the same PAW files. A threshold shift is the vacuum step of a blank, which is the same stack with a layer of HfO₂, less this stack's.", "check_against_measurements": "This method missed its check: for six elements, differences between mean shifts were 0.32 V off, where 0.25 was allowed and predicting no change gives 0.44. That supports a large change's direction, and not its size. The other quantities are unchecked. No measured shift was compared for Lu. No measured shift was compared for Zr.", "limits": "There is no silicon channel, gate metal or fixed charge, and the layer was put at the interface by hand. The potentials have no explicit long-range electrostatics. PET-MAD's energies favour large dipoles more than r²SCAN's do, so it probably exaggerates differences between layers. The slab's free faces can set its gap. The melt's height is fixed by an assumed volume for each oxide, which the added thickness mostly repeats.", "note": "This is one small glass. Its step scatters from glass to glass by 0.6 to 1.2 V, depending on the layer, so only the mean of many is a prediction. A state's shares are as the DFT code divides it among the atoms, and another division would give other shares.", "zero_of_the_shifts": "The blank only adds HfO₂ to HfO₂, which should shift nothing, yet its vacuum step lies 0.26 ± 0.05 V from that of the stack with no layer, for an unknown cause. So the zero of these shifts is unsure by about that much, and those from the blank were mostly more negative than the measured ones. This layer's mean shift is negative from the blank and positive from the stack with no layer, so the calculation doesn't show which way it moves a threshold.", "threshold_shift_of_all_cells_V": {"mean": -0.255, "standard_error": 0.071, "cells": 127, "mean_from_the_stack_with_no_layer": 0.009}, "r2SCAN": {"vacuum_step_hafnia_less_silica_eV": -1.834, "slab_gap_eV": 3.942, "highest_filled_state_shares": {"O": 0.92, "Si": 0.02, "Hf": 0.0, "Lu": 0.06, "Zr": 0.0}, "lowest_empty_state_shares": {"O": 0.47, "Si": 0.0, "Hf": 0.48, "Lu": 0.04, "Zr": 0.0}, "threshold_shift_V": 0.009, "largest_force_left_eV_per_angstrom": 0.057, "dopants": {"Lu": {"effective_coordination_number": 4.77, "oxygen_bond_angstrom": 2.162, "share_of_its_oxygens_on_Si": 0.68, "share_of_its_oxygens_on_Hf": 0.32}, "Zr": {"effective_coordination_number": 5.0, "oxygen_bond_angstrom": 2.057, "share_of_its_oxygens_on_Si": 0.18, "share_of_its_oxygens_on_Hf": 0.64}}, "Si_O_Si_bridges": 39, "oxygens_on_one_Si": 18, "O_O_bonds": 0}, "structure_from_the_learned_potentials": {"cell_angstrom": [10.5, 10.5, 29.0], "elements": "O Si O O O O O O Si Si O O O Si O O O Si O O Si O O O Si Si O Si Si Si Si O O O O O O Si Si O Si O Si O O O O O Si Si O O O Si O O O Si O O Si O Si O O Si Si O O O O O Hf O O O Hf O O O O O O O O O Hf O Hf O O O O O O O Hf O O O O O Hf O Hf O O O Hf O Hf Hf Hf O O O Hf O Hf Hf O O O Hf Hf O Hf O Hf O O Hf O O O Hf O Hf Hf Hf O Hf O O Lu Lu O O O O O O O Lu O O O O Lu O Lu Lu O Zr Zr", "tags": "110000110001111101010001101100011000100010010101110001001001010101101000212111222211222212122122111221111212222212121111211221222122111112122111111111111111111111111", "positions_angstrom": [[0.314, 4.301, 11.909], [0.777, 1.164, 9.236], [7.84, 9.416, 5.628], [8.157, 5.403, 7.417], [1.144, 0.239, 5.874], [3.814, 4.537, 5.615], [3.862, 6.68, 12.798], [6.746, 0.916, 9.685], [5.002, 1.686, 6.15], [2.759, 5.348, 6.578], [5.724, 2.92, 5.404], [3.055, 1.739, 16.352], [4.577, 10.039, 10.168], [4.914, 7.275, 13.856], [8.627, 5.927, 12.336], [6.42, 1.996, 13.18], [7.448, 3.324, 8.925], [9.742, 5.418, 11.303], [1.737, 1.59, 7.996], [0.141, 9.774, 15.078], [8.158, 5.497, 5.789], [0.932, 2.723, 5.676], [3.029, 6.828, 5.996], [9.236, 5.017, 9.826], [0.452, 8.289, 11.364], [9.995, 9.21, 8.68], [9.919, 8.611, 10.16], [1.385, 3.222, 11.232], [6.322, 9.556, 6.194], [4.019, 7.942, 6.612], [8.679, 4.283, 8.467], [4.978, 5.507, 10.04], [0.392, 6.624, 11.282], [1.177, 5.092, 6.476], [6.14, 9.698, 7.812], [0.122, 8.522, 5.631], [8.869, 7.8, 14.608], [4.744, 5.787, 8.474], [5.435, 4.437, 5.858], [9.903, 0.354, 8.729], [4.4, 4.164, 10.783], [5.652, 0.36, 5.533], [0.051, 3.935, 6.254], [5.003, 4.069, 12.258], [9.838, 3.474, 7.649], [4.96, 2.906, 9.96], [8.956, 8.503, 7.667], [1.512, 0.244, 10.29], [10.269, 8.466, 14.217], [6.189, 2.278, 9.057], [4.578, 7.365, 8.048], [5.369, 8.294, 5.78], [9.338, 4.465, 5.3], [5.699, 3.375, 13.532], [8.583, 6.984, 5.389], [2.973, 9.179, 6.521], [0.56, 2.623, 9.99], [1.333, 9.26, 6.478], [5.412, 1.902, 7.695], [2.728, 4.256, 10.961], [9.041, 8.372, 6.046], [4.34, 8.722, 14.342], [1.845, 1.586, 6.377], [4.559, 3.245, 14.687], [5.596, 4.886, 7.421], [7.075, 0.804, 14.112], [6.044, 9.914, 9.484], [3.397, 1.702, 5.967], [6.936, 8.825, 10.272], [3.217, 5.222, 8.16], [0.969, 8.95, 8.035], [6.674, 5.241, 5.16], [6.472, 7.665, 23.414], [6.568, 5.884, 19.289], [10.428, 5.927, 23.787], [1.241, 5.767, 19.91], [8.049, 5.953, 14.452], [9.294, 2.474, 20.201], [2.37, 9.423, 23.834], [5.175, 9.414, 23.784], [2.689, 4.167, 22.01], [10.469, 4.178, 21.824], [1.707, 7.962, 18.906], [1.272, 2.371, 19.828], [2.371, 5.917, 23.828], [7.945, 0.668, 22.023], [6.471, 0.666, 23.41], [7.617, 9.419, 23.84], [0.162, 4.042, 19.677], [10.476, 0.67, 21.827], [4.411, 4.37, 17.999], [10.421, 2.43, 23.778], [2.695, 0.668, 22.019], [7.242, 5.761, 16.419], [5.226, 7.66, 21.825], [7.947, 7.672, 22.029], [3.032, 9.376, 18.481], [8.435, 1.36, 14.812], [6.542, 9.344, 19.491], [5.218, 4.164, 21.818], [2.365, 2.422, 23.829], [1.968, 4.672, 14.478], [5.662, 0.63, 19.741], [9.683, 9.438, 20.164], [9.964, 0.965, 15.909], [10.477, 7.684, 21.834], [4.369, 0.572, 18.241], [7.941, 4.174, 22.017], [3.809, 5.917, 22.301], [7.612, 2.419, 23.829], [9.059, 5.922, 22.313], [1.221, 4.171, 23.407], [2.739, 5.92, 18.62], [5.224, 0.661, 21.822], [1.818, 3.988, 18.053], [5.174, 5.91, 23.779], [8.308, 5.862, 18.152], [9.569, 0.878, 17.789], [5.488, 7.663, 19.738], [10.426, 7.579, 19.712], [5.17, 2.418, 23.776], [9.308, 7.479, 18.06], [1.976, 8.531, 11.674], [1.227, 7.672, 23.417], [1.222, 0.671, 23.412], [4.555, 6.405, 15.246], [3.81, 9.418, 22.306], [7.617, 5.916, 23.838], [9.055, 2.423, 22.304], [9.211, 5.858, 20.15], [10.427, 9.43, 23.798], [3.805, 2.418, 22.299], [4.006, 2.497, 20.089], [4.202, 7.544, 18.19], [4.102, 5.882, 20.215], [10.354, 0.823, 19.619], [9.98, 8.804, 12.596], [6.467, 4.167, 23.406], [2.79, 2.143, 18.402], [9.063, 9.423, 22.318], [2.696, 7.67, 22.022], [5.437, 4.068, 19.724], [1.692, 0.356, 18.63], [9.72, 4.458, 17.871], [1.971, 5.954, 12.753], [2.722, 7.586, 15.508], [0.613, 2.549, 15.599], [1.926, 2.174, 12.285], [1.838, 6.209, 16.81], [6.464, 7.18, 13.449], [6.715, 4.402, 14.256], [6.066, 0.506, 15.353], [1.06, 7.453, 14.163], [2.481, 2.554, 14.355], [7.318, 10.068, 13.158], [6.507, 2.435, 19.406], [9.687, 5.153, 15.101], [4.084, 9.35, 20.231], [3.077, 10.373, 11.554], [2.917, 9.379, 16.486], [7.708, 8.407, 12.113], [5.357, 4.724, 16.087], [3.385, 0.642, 13.703], [0.708, 4.572, 16.153], [4.137, 0.161, 15.42]]}, "structure_after_r2SCAN": {"cell_angstrom": [10.5, 10.5, 29.0], "elements": "O Si O O O O O O Si Si O O O Si O O O Si O O Si O O O Si Si O Si Si Si Si O O O O O O Si Si O Si O Si O O O O O Si Si O O O Si O O O Si O O Si O Si O O Si Si O O O O O Hf O O O Hf O O O O O O O O O Hf O Hf O O O O O O O Hf O O O O O Hf O Hf O O O Hf O Hf Hf Hf O O O Hf O Hf Hf O O O Hf Hf O Hf O Hf O O Hf O O O Hf O Hf Hf Hf O Hf O O Lu Lu O O O O O O O Lu O O O O Lu O Lu Lu O Zr Zr", "tags": "110000110001111101010001101100011000100010010101110001001001010101101000212111222211222212122122111221111212222212121111211221222122111112122111111111111111111111111", "positions_angstrom": [[0.484, 4.214, 11.891], [0.804, 1.117, 9.234], [7.84, 9.416, 5.628], [8.157, 5.403, 7.417], [1.144, 0.239, 5.874], [3.814, 4.537, 5.615], [4.085, 6.556, 12.778], [6.84, 0.884, 9.643], [5.002, 1.686, 6.15], [2.759, 5.348, 6.578], [5.724, 2.92, 5.404], [3.341, 1.426, 16.251], [4.683, 9.996, 10.146], [5.236, 7.069, 13.777], [8.894, 5.882, 12.304], [6.706, 1.851, 13.023], [7.448, 3.324, 8.925], [9.945, 5.331, 11.237], [1.737, 1.59, 7.996], [0.445, 9.651, 14.913], [8.158, 5.497, 5.789], [0.932, 2.723, 5.676], [3.029, 6.828, 5.996], [9.308, 4.962, 9.812], [0.636, 8.176, 11.247], [9.995, 9.21, 8.68], [9.982, 8.545, 10.149], [1.546, 3.123, 11.229], [6.322, 9.556, 6.194], [4.019, 7.942, 6.612], [8.679, 4.283, 8.467], [5.046, 5.462, 10.02], [0.607, 6.511, 11.101], [1.177, 5.092, 6.476], [6.14, 9.698, 7.812], [0.122, 8.522, 5.631], [9.175, 7.64, 14.653], [4.744, 5.787, 8.474], [5.435, 4.437, 5.858], [9.903, 0.354, 8.729], [4.552, 4.102, 10.781], [5.652, 0.36, 5.533], [0.051, 3.935, 6.254], [5.265, 3.99, 12.207], [9.838, 3.474, 7.649], [5.008, 2.818, 9.957], [8.956, 8.503, 7.667], [1.523, 0.137, 10.247], [10.545, 8.291, 14.152], [6.233, 2.232, 9.036], [4.578, 7.365, 8.048], [5.369, 8.294, 5.78], [9.338, 4.465, 5.3], [6.007, 3.232, 13.424], [8.583, 6.984, 5.389], [2.973, 9.179, 6.521], [0.661, 2.564, 10.017], [1.333, 9.26, 6.478], [5.412, 1.902, 7.695], [2.884, 4.174, 10.99], [9.041, 8.372, 6.046], [4.714, 8.497, 14.337], [1.845, 1.586, 6.377], [4.887, 3.055, 14.594], [5.596, 4.886, 7.421], [7.345, 0.668, 13.991], [6.14, 9.885, 9.465], [3.397, 1.702, 5.967], [7.059, 8.78, 10.191], [3.217, 5.222, 8.16], [0.969, 8.95, 8.035], [6.674, 5.241, 5.16], [6.87, 7.205, 23.278], [6.93, 5.431, 19.169], [10.826, 5.467, 23.652], [1.595, 5.329, 19.798], [8.354, 5.819, 14.397], [9.675, 2.03, 20.072], [2.768, 8.963, 23.699], [5.573, 8.954, 23.648], [3.087, 3.707, 21.875], [10.867, 3.718, 21.688], [2.111, 7.538, 18.855], [1.64, 1.97, 19.694], [2.769, 5.457, 23.693], [8.342, 0.208, 21.887], [6.868, 0.206, 23.275], [8.014, 8.959, 23.705], [0.506, 3.612, 19.524], [10.873, 0.21, 21.692], [4.753, 3.918, 17.893], [10.819, 1.97, 23.642], [3.092, 0.208, 21.884], [7.577, 5.528, 16.348], [5.623, 7.2, 21.69], [8.345, 7.212, 21.894], [3.4, 8.951, 18.35], [8.671, 1.247, 14.746], [6.913, 8.89, 19.309], [5.616, 3.704, 21.682], [2.762, 1.962, 23.694], [2.264, 4.502, 14.334], [6.012, 0.165, 19.58], [10.06, 8.996, 20.027], [10.246, 0.791, 15.752], [10.875, 7.224, 21.699], [4.733, 0.138, 18.063], [8.339, 3.714, 21.882], [4.207, 5.457, 22.165], [8.01, 1.959, 23.693], [9.457, 5.462, 22.178], [1.619, 3.711, 23.272], [3.094, 5.484, 18.512], [5.622, 0.201, 21.687], [2.148, 3.607, 17.922], [5.572, 5.45, 23.644], [8.685, 5.465, 18.039], [10.002, 0.569, 17.646], [5.857, 7.218, 19.59], [10.821, 7.147, 19.587], [5.568, 1.958, 23.641], [9.758, 7.027, 17.909], [2.166, 8.407, 11.547], [1.625, 7.212, 23.282], [1.619, 0.211, 23.276], [4.94, 6.14, 15.136], [4.208, 8.958, 22.17], [8.015, 5.456, 23.703], [9.452, 1.963, 22.168], [9.575, 5.423, 20.015], [10.824, 8.97, 23.663], [4.203, 1.958, 22.164], [4.386, 2.042, 19.964], [4.577, 7.106, 18.051], [4.472, 5.434, 20.087], [10.745, 0.384, 19.477], [10.219, 8.604, 12.546], [6.865, 3.707, 23.27], [3.147, 1.755, 18.283], [9.461, 8.963, 22.182], [3.093, 7.21, 21.887], [5.818, 3.61, 19.592], [2.093, -0.072, 18.593], [10.034, 4.029, 17.714], [2.191, 5.833, 12.622], [3.04, 7.225, 15.386], [0.936, 2.333, 15.425], [2.146, 2.036, 12.217], [2.188, 5.877, 16.728], [6.768, 7.01, 13.327], [7.048, 4.228, 14.152], [6.306, 0.352, 15.198], [1.323, 7.268, 14.098], [2.83, 2.356, 14.275], [7.655, 9.928, 13.058], [6.866, 1.972, 19.265], [9.979, 4.949, 14.996], [4.488, 8.922, 20.095], [3.162, 10.327, 11.49], [3.178, 9.017, 16.381], [7.964, 8.274, 11.959], [5.725, 4.476, 16.023], [3.631, 0.422, 13.632], [1.002, 4.322, 16.009], [4.413, -0.151, 15.328]]}, "run_times": ["melt and quench of 2 cells with the learned potential PET-MAD, 64 runs (165 atoms): 2,137 to 4,841 s each on 4 vCPUs (AMD EPYC, Intel Xeon).", "r²SCAN relaxation, 127 runs (165 atoms): 140 to 736 s each on 16 vCPUs (AMD EPYC, Intel Xeon).", "HSE06 single point, 4 runs (165 atoms): 404 to 910 s each on 16 vCPUs (AMD EPYC, Intel Xeon)."]}